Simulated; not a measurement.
{"formula": "Hg2GeO4", "space_group": "Fddd", "property": "point defect", "of": {"defect": "interstitial Ge"}, "method": {"name": "DD-RSH-CAM supercell at one k-point, with the atoms held where r²SCAN+rVV10 left them after a search in PBEsol, and corrected for its size", "program": "VASP 6.6.1, with our DFT code for the band gap and the permittivities, and pydefect 0.10.1 for the correction"}, "notes": ["Charges from +4 to 0 were calculated, in a supercell of 56 atoms whose images lie 10.2 Å apart. There, at one mean-value k-point, away from Γ, VASP relaxed 19 defect structures with PBEsol, and then, with r²SCAN+rVV10, the best at each charge that the defect held. A relaxation stops, often at its first step in the second functional, once it is predicted to gain under 4 meV more in the first or 8 meV in the second, and that gain is counted. One that runs out of steps may have up to 50 meV left. The size correction (after Kumagai and Oba) uses a static permittivity of 8.8 to 14.6 by axis.", "Only its likeliest places were calculated, so a lower one may have been missed. Only the nearest neighbours are listed, so longer bonds may be left out.", "In our tests on nine oxides of Zn, Cd or main-group metals, DD-RSH-CAM's gap was always wider than the measured one, by 0.7 eV on average. So this gap may be too wide, and levels may lie nearer one edge or both than is given.", "The remaining notes are on the crystal's structure and ground state.", "The gap in r²SCAN+rVV10 is typically 20 to 30% too narrow, by our tests."], "caution": "Some of these results are doubtful; see the notes after them.", "structure": {"origin_choice": 2, "cell": {"a": 6.639, "b": 10.483, "c": 11.529}, "sites": [["Hg", "16f", 0.125, 0.4512, 0.125], ["Ge", "8a", 0.125, 0.125, 0.125], ["O", "32h", 0.0187, 0.268, 0.4584]], "relaxed_in": "r²SCAN+rVV10", "starting_structure": "a measured one from the Crystallography Open Database"}, "values": {"host_band_gap_eV": 3.17, "stable_charges": null, "transition_levels": [{"charges": "+4/+2", "above_valence_band_eV": null, "below_conduction_band_eV": null}, {"charges": "+2/+1", "above_valence_band_eV": null, "below_conduction_band_eV": null}, {"charges": "+1/0", "above_valence_band_eV": null, "below_conduction_band_eV": null}]}, "ground_state": {"method": "r²SCAN+rVV10", "program": "our DFT code", "energy_above_hull_meV_per_atom": 18, "magnetic_order": "none"}, "notes_on_the_results": {"notes": ["VASP then ran DD-RSH-CAM on six of the defect's structures and on the perfect cell, with the atoms held. Those are the states that were stable in r²SCAN or might become so, and the hybrid hasn't tested any other charge. The valence-band top is the perfect cell's highest level, moved by r²SCAN's step from its k-point to the true top, and the gap of 3.2 eV is DD-RSH-CAM's by our DFT code. These values leave out spin–orbit coupling, which hardly changes the ground state's gap. DD-RSH-CAM's share of exact exchange falls from 100% at short range to 21% at long range, which is the inverse of the crystal's electronic permittivity, and is half way between at 0.4 Å.", "As the Fermi level rises through the gap, the defect's charge seems to go from +4 to +2, then +1, then 0. (+4/+2) isn't settled: at a charge of +3, no state was found that holds its electron, but with a calculated band mass of 0.4 free-electron masses that would be bound too tightly for a hydrogen-like model. Whatever that state's energy, the charges +4 and +2 cross 2.19 eV above the valence-band top and 0.99 eV below the conduction-band bottom. The charge of +2 may not be stable at all, since the state at a charge of +3 may lie lower. (+2/+1) is shallow: no deeper state of its electron was found, and a hydrogen-like model with a calculated band mass of 0.4 free-electron masses binds it by roughly 0.18 eV. (+1/0) is shallow: no deeper state of its electron was found, and a hydrogen-like model with a calculated band mass of 0.4 free-electron masses binds it by roughly 0.045 eV. No negative state was found to be stable in the gap.", "Counting from the valence-band top, the study from r²SCAN+rVV10's energies, in HSE06's gap of 2.3 eV, has (+4/+2) at 1.18 eV; (+2/+1) shallow, about 0.18 eV from the conduction-band bottom by a hydrogen-like model; (+1/0) shallow, about 0.045 eV from the conduction-band bottom by a hydrogen-like model. That puts (+4/+2) 1.11 eV below HSE06's conduction-band bottom.", "At a charge of +2, it has 3 O at 1.85 to 1.91 Å, and one O atom has moved 0.9 Å towards it. At a charge of +4, it has 5 O at 1.76 to 2.00 Å, and one Ge atom has moved 1.3 Å away from it.", "At a charge of +1, DD-RSH-CAM leaves a force of 1.2 eV/Å, net of any in the perfect cell, on an atom of a localised state that misses being stable by 0.26 eV, so that state might gain up to some tenths of an eV by relaxing.", "At a charge of +4 and +3 at least one starting structure didn't settle, or rearranged the whole cell, and is left out. No run was made at a negative charge, since the search stops where PBEsol shows no level of the defect's own for more electrons, so such a state isn't ruled out.", "These further numbers aren't settled. By DD-RSH-CAM's own states, at +4, +3, +2, +1 and 0, (+4/+3) lies 0.01 eV inside the conduction band.", "The remaining notes are on the crystal's structure and ground state.", "Learned potentials relaxed some other structures of this formula and put them higher, and DFT didn't calculate them, so one may still be lower."], "on_the_method": {"known_error": "This sort of defect wasn't checked systematically, but donors' levels deeper than 0.1 eV were 0.4 eV from measured ones on average, and anion vacancies' 0.2 eV."}}, "run_times": {"this_property": ["Our DFT code, r²SCAN DFPT permittivity and Born charges with their ground state (14 atoms, 5×5×5 k-mesh, further k-points of its own for the field's response): 54 s on 16 vCPUs (AMD EPYC).", "Our DFT code, RPA@r²SCAN dielectric matrix at one q-point with its ground state (14 atoms, 3 k-points, 837 empty bands, 150 eV screening cutoff): 23 s on 16 vCPUs (Intel Xeon).", "Our DFT code, DD-RSH-CAM single point (14 atoms, 105 k-points): 2.4 min on 16 vCPUs (Intel Xeon).", "Our DFT code, DD-RSH-CAM's screened stand-in single point with band energies (14 atoms, 105 k-points, bands at 3 k-points): 3.6 min on 16 vCPUs (Intel Xeon).", "Our DFT code, r²SCAN single point, 2 runs (14 atoms): 8 s (45 k-points) and 15 s (6×6×6 k-mesh) on 4 vCPUs (AMD EPYC).", "Our DFT code, r²SCAN single point with band energies, 3 runs (14 atoms): from 8 s (45 k-points, bands at 12 k-points) to 14 s (45 k-points, bands at 58 k-points) on 4 vCPUs (AMD EPYC), summing to 33 s.", "Our DFT code, HSE06 single point with band energies (14 atoms, 105 k-points, bands at 3 k-points): 2.0 min on 16 vCPUs (AMD EPYC).", "Our DFT code, r²SCAN DFPT Γ-point phonons, permittivity and Born charges with their ground state (14 atoms, 5×5×5 k-mesh, further k-points of its own for the field's response): 86 s on 16 vCPUs (AMD EPYC).", "pydefect, finite-size charge corrections, 23 runs: 1 to 3 s each on 4 vCPUs, summing to 48 s.", "Its runs, timed or not, include those on the perfect crystal, and the semilocal search for the defect's structures."]}}